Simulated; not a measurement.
{"formula": "SrZnIn", "space_group": "C2/m", "property": "Bader charges", "method": {"name": "r²SCAN, with Bader's analysis of the density", "program": "our DFT code", "known_error": "In our tests on over 100 crystals, our DFT code's and VASP's mean charges of an element differed by 0.01 e in the median, and by about 0.3 e at most, in perchlorates, where our DFT code's match a calculation with all the electrons."}, "notes": ["A Bader charge is not an oxidation state: in a salt it's usually smaller, and in an alloy it also counts how the atoms share the space.", "Our own script averages the atoms' charges, and gives any maximum of the density on a bond between two like atoms of a non-metal or metalloid to those atoms.", "Electrons between the atoms, as in an electride, count as an atom's unless the density has a maximum there."], "structure": {"cell": {"a": 11.418, "b": 4.796, "c": 7.907, "beta": 132.63}, "sites": [["Sr", "4i", 0.0469, 0, 0.3005], ["Zn", "4i", 0.3455, 0, 0.2932], ["In", "4i", 0.3283, 0, 0.8926]], "relaxed_in": "r²SCAN", "starting_structure": "a calculated one, made by putting other elements into a structure from the Materials Project or the Crystallography Open Database and relaxing it with the learned potential PET-OMat"}, "values": {"mean_charges_e": {"Sr": 1.33, "Zn": -0.59, "In": -0.74}, "mean_basin_volumes_Å3": {"Sr": 20.8, "Zn": 25.6, "In": 33.3}}, "ground_state": {"method": "r²SCAN", "program": "our DFT code", "energy_above_hull_meV_per_atom": 12, "magnetic_order": "none"}, "notes_on_the_results": {"notes": ["The remaining notes are on the crystal's structure and ground state.", "Another structure of this formula, one from OQMD in space group Pnma, lies 8 meV per atom below the crystal."]}, "run_times": {"this_property": ["Our DFT code, r²SCAN single point with Bader charges (6 atoms, 576 k-points): 29 s on 4 vCPUs (AMD EPYC)."]}}